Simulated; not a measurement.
{"formula": "PbSe2", "space_group": "Pa-3", "property": "refractive index and optical absorption", "method": {"name": "r²SCAN+rVV10 by independent particles, moved to HSE06's gap, without excitons, local fields, phonons or spin–orbit coupling", "program": "dft", "known_error": "In our test on PbTe, whose gap spin–orbit coupling nearly closes, this method falsely made it a solar cell of 28% efficiency."}, "notes": ["The onsets share the error of HSE06's gap. In our tests on 56 compounds of Tl, Pb or Bi, HSE06 without spin–orbit coupling missed the measured gap by 0.5 eV on average, and was usually too wide.", "The remaining notes are on the crystal's structure and ground state.", "The ground state's two gaps alone don't show whether spin–orbit coupling has inverted the bands.", "Without spin–orbit coupling, the gap in r²SCAN+rVV10 of a compound of Pb, Bi or Po can be far wider than the real one, as it is in PbTe and Bi₂Te₃.", "With spin–orbit coupling a gap in r²SCAN+rVV10 is usually too narrow, unless the bands are inverted, so it needn't be nearer the real one than the gap without."], "caution": "Some of these results are doubtful; see the notes after them.", "structure": {"cell": {"a": 7.179}, "sites": [["Pb", "4a", 0, 0, 0], ["Se", "8c", 0.4048, 0.4048, 0.4048]], "relaxed_in": "r²SCAN+rVV10", "starting_structure": "a calculated one from the Open Quantum Materials Database"}, "values": {"refractive_index_at_long_wavelengths": 3.23, "electronic_permittivity": 10.5, "refractive_index_at_589_nm": 3.18, "abbe_number": null, "onset_of_direct_absorption_at_1_per_μm_eV": 1.22, "onset_above_band_gap_eV": 0.3, "onset_of_direct_absorption_at_10_per_μm_eV": 1.55, "direct_absorption_at_589_nm_per_μm": 18, "efficiency_of_an_ideal_solar_cell_0.5_μm_thick_by_direct_absorption_percent": 22.2}, "ground_state": {"method": "r²SCAN+rVV10", "program": "dft", "energy_above_hull_meV_per_atom": 67, "magnetic_order": "none"}, "notes_on_the_results": {"notes": ["Spin–orbit coupling takes much of HSE06's gap, so this spectrum, which lacks it, may be far from the real one.", "Every transition is moved up by 0.41 eV, which makes the least direct gap 1.22 eV, as in HSE06. The band gap in HSE06 is 0.92 eV, and without phonons nothing is absorbed between the two.", "The transition across r²SCAN+rVV10's least direct gap, at Γ, is allowed: its Kane energy 2|p|²/m is 1.61 eV, as a mean over polarisations. Several states lie at each end, and the Kane energy is summed over those at one end.", "Up to 8 eV, the mean ε₂, smoothed, has peaks of 7.0 at 1.8 eV, 7.4 at 3.1 eV and 14 at 5.4 eV.", "Light of 589 nm lies above the direct gap, so the index there is the real part of a complex one, which we haven't tested and which can change fast with the wavelength. The index rises by 0.0349 from 656 to 486 nm, for an Abbe number of 62.6, which doesn't count, since the crystal absorbs at or near those wavelengths.", "Sunlight (AM1.5G) offers 52.1 mA/cm² above the band gap of 0.92 eV, of which a film 500 nm thick on a mirror, with no reflection at its front, absorbs 38.6 by direct transitions. With only the radiative loss of a perfect absorber with that gap, a film's efficiency would be 22.2%.", "Spin–orbit coupling, which is left out, narrows the least direct gap by 0.90 eV, and may move the onsets by as much. A solar cell's efficiency could be far from this one.", "The remaining notes are on the crystal's structure and ground state.", "Another structure of this formula, one from the Materials Project in space group I4/mcm, lies 37 meV per atom below the crystal."]}, "run_times": {"this_property": ["HSE06 single point with band energies (12 atoms, 54 k-points, bands at 4 k-points): 52 s on 16 vCPUs (AMD EPYC).", "r²SCAN+rVV10 single point with independent-particle optics, 2 runs (12 atoms, 5×5×5 k-mesh): 23 s (1 k-point for the optics, 20 empty bands) and 3.7 min (65 empty bands) on 4 vCPUs (AMD EPYC).", "Together these used 30 vCPU-minutes."]}}